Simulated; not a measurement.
{"formula": "Na2Hf(OH)6", "space_group": "R-3", "property": "dielectric response", "method": {"name": "r²SCAN perturbation theory for the field, and r²SCAN+rVV10 finite displacements for the vibrations, at 0 K", "program": "dft", "known_error": "In our tests against measurements, in r²SCAN, electronic permittivities under 5, in transition metals' compounds, were typically 10% off (4 crystals), but no tested crystal was molecular or hydrogen-bonded."}, "notes": ["Harmonic stretches of bonds to H lie several per cent above the real ones.", "The indices and the reflectance, at normal incidence, hold well below the gap and above the vibrations, and the polarisability is by Clausius and Mossotti's relation. A single permittivity is a mean over directions, and the single index and the reflectance follow from the mean electronic permittivity. The principal indices are listed lowest first, and the birefringence is their spread.", "Tensors have x along a and y in the plane of a and b, and a Born tensor is that of the atom at its site's listed position, with a row for each direction of the field.", "The listed frequencies are harmonic, at Γ and transverse, with each degenerate set given once, and a negative one is imaginary. Stability away from Γ wasn't calculated.", "The values leave out spin–orbit coupling.", "The remaining notes are on the crystal's structure and ground state.", "The gap in r²SCAN+rVV10 is typically 20 to 30% too narrow, by our tests."], "structure": {"cell": {"a": 5.913, "c": 14.005}, "sites": [["Na", "6c", 0, 0, 0.332], ["Hf", "3a", 0, 0, 0], ["O", "18f", 0.0037, 0.2966, 0.0819], ["H", "18f", -0.0266, 0.7034, 0.8499]], "relaxed_in": "r²SCAN+rVV10", "starting_structure": "a measured one from the Crystallography Open Database"}, "values": {"static_permittivity": null, "electronic_permittivity": 2.6, "ionic_permittivity": null, "refractive_index": 1.61, "principal_refractive_indices": [1.606, 1.606, 1.626], "birefringence": 0.02, "reflectance_below_the_gap": 0.055, "electronic_polarisability_Å3_per_formula_unit": 11.7, "static_permittivity_tensor": null, "electronic_permittivity_tensor": [[2.58, 0, 0], [0, 2.58, 0], [0, 0, 2.64]], "born_charges_e": [{"site": "Na", "mean": 1.05, "tensor": [[1.11, 0, 0], [0, 1.11, 0], [0, 0, 0.94]]}, {"site": "Hf", "mean": 4.55, "tensor": [[4.43, 0, 0], [0, 4.43, 0], [0, 0, 4.8]]}, {"site": "O", "mean": -1.55, "tensor": [[-1.39, 0.35, 0.31], [0.36, -1.7, -0.45], [0.39, -0.58, -1.55]]}, {"site": "H", "mean": 0.44, "tensor": [[0.53, 0.03, -0.07], [0.02, 0.35, 0.08], [-0.04, 0.01, 0.43]]}], "infrared_active_frequencies_cm-1": [-189, -70, 141, 194, 238, 246, 261, 285, 436, 447, 727, 929, 3752, 3776], "permittivity_that_each_adds": null, "other_optical_frequencies_cm-1": [137, 190, 214, 235, 307, 317, 397, 442, 580, 645, 822, 854, 3745, 3753], "highest_polar_longitudinal_frequency_cm-1": 3802}, "ground_state": {"method": "r²SCAN+rVV10", "program": "dft", "energy_above_hull_meV_per_atom": 11, "magnetic_order": "none"}, "notes_on_the_results": {"notes": ["The static permittivity is too unsure to count as a result. A vibration at Γ is imaginary, at 189i cm⁻¹, so in r²SCAN+rVV10 the crystal would distort, unless zero-point motion or heat holds it. The ions' response holds only at a minimum. Moving the atoms along the vibration at 189i cm⁻¹ would lower the space group to R3. From the electrons and the real vibrations alone, the static permittivity would be 6.30 in the plane of a and b and 4.79 along c, with a mean of 5.80. That leaves out a polar vibration that came out imaginary or at zero, so a real crystal's value may be far higher for a field along that vibration's dipole.", "The lowest optical vibration's kinetic energy is 71% H and 22% O, and the highest one's 94% H.", "The structure's symmetry forbids piezoelectricity."]}, "run_times": {"this_property": ["r²SCAN+rVV10 finite-difference Γ-point phonons with their ground state (15 atoms, 4×4×4 k-mesh): 55 s on 16 vCPUs (Intel Xeon).", "r²SCAN DFPT permittivity and Born charges with their ground state (15 atoms, 4×4×4 k-mesh, further k-points of its own for the field's response): 7 s on 16 vCPUs (Intel Xeon).", "Together these used 17 vCPU-minutes."]}}